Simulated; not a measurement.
{"formula": "Ag2CdSiTeS3", "space_group": "Cm", "property": "band gap", "method": {"name": "HSE06, without phonons or spin–orbit coupling, but for the values that name the coupling", "program": "dft", "known_error": "In our tests on 80 compounds of Cu or Ag, HSE06 missed the measured gap by 0.35 eV on average, and was usually too narrow."}, "notes": ["HSE06's band edges were sought on its k-mesh, at points where the ground state's bands lie at or near their edges, and where its own levels pointed to a narrower gap. So a place that symmetry doesn't fix is usually taken from those bands, and is only rough.", "The change that spin–orbit coupling makes to the gap is from HSE06 made self-consistent with it.", "Coordinates of k are in the reciprocal axes of the conventional cell."], "values": {"band_gap_eV": 1.5, "gap_type": "indirect", "valence_top_at": "near k = (0.75, 0, −0.17)", "conduction_bottom_at": "Γ", "least_direct_gap_eV": 1.71, "least_direct_gap_at": "Γ", "band_gap_with_spin_orbit_eV": 1.49, "least_direct_gap_with_spin_orbit_eV": 1.68}, "structure": {"cell": {"a": 8.236, "b": 7.94, "c": 7.135, "beta": 123.92}, "sites": [["Ag", "4b", 0, 0.2085, 0], ["Cd", "2a", 0.4714, 0, 0.4702], ["Si", "2a", 0.9532, 0, 0.4617], ["Te", "2a", 0.3198, 0, 0.7367], ["S", "2a", 0.8454, 0, 0.6725], ["S", "4b", 0.3625, 0.2832, 0.2453]], "relaxed_in": "r²SCAN", "starting_structure": "a calculated one from the Open Quantum Materials Database"}, "ground_state": {"method": "r²SCAN", "program": "dft", "energy_above_hull_meV_per_atom": 72, "band_gap_eV": 0.96, "band_gap_with_spin_orbit_eV": 0.95, "magnetic_order": "none"}, "run_times": {"this_property": ["HSE06 single point with band energies, 2 runs (8 atoms): 24 s (75 k-points, bands at 2 k-points) and 44 s (3×3×3 k-mesh, bands at 1 k-point) on 16 vCPUs.", "HSE06+SOC single point with band energies (8 atoms, 3×3×3 k-mesh, bands at 1 k-point): 77 s on 16 vCPUs (AMD EPYC).", "Together these used 39 vCPU-minutes."]}}